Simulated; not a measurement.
{"formula": "BaSr2RhO5", "space_group": "Immm", "property": "phonon spectrum", "method": {"name": "harmonic phonons by finite displacements in r²SCAN", "program": "The DFT code for the forces and phonopy 4.13 for the interpolation, with our own scripts for the force constants and sums", "known_error": "In our tests of r²SCAN on magnetic insulators, mostly with a U, the highest optical frequency at Γ, without any longitudinal shift, was typically 1% from the measured one and at worst 35% (17 crystals), and the entropy, which lacks the spins' part, up to 22% too low (4)."}, "notes": ["The force constants are from frozen waves at 6 distinct wavevectors, on a superlattice that is at least 11 Å across.", "The k-mesh stands for a supercell 41 Å across, and not the 48 or more that we aim at in a metal, to keep within our limits on one calculation's memory and time.", "In its magnetic state the force constants repeat in a cell 2 times the primitive one, in which modes are counted.", "The modes are counted in a larger cell than the crystal's primitive one, and each wave holds several of the crystal's own. So Γ, the zone's boundary and a wave that doubles the cell are here the larger cell's, and no frequency counts as the crystal's value at one of those.", "The sums over the modes are given whether or not the crystal survives to each temperature, and leave out anharmonicity, thermal expansion and the spins' part.", "An instability between the calculated wavevectors could be missed, as could a weak one to a uniform strain.", "The Debye temperature is that of a Debye spectrum with the same mean frequency, and can lie far from the usual one, which rests on the sound waves.", "Wavevectors q are in the reciprocal axes of the conventional cell.", "The remaining notes are on the crystal's structure and ground state.", "r²SCAN can choose the wrong magnetic order, or give one to a crystal that really has none."], "caution": "Some of these results are doubtful; see the notes after them.", "values": {"has_imaginary_modes": false, "highest_frequency_cm-1": 771, "dispersion_in_the_larger_cell_cm-1": {"(ζ, 0, 0)": {"ζ = 0": [0, 0, 0, 56, 67, 84, 88, 108, 108, 110, 133, 133, 143, 149, 151, 154, 157, 159, 174, 175, 179, 181, 193, 206, 219, 222, 239, 251, 280, 283, 288, 291, 304, 311, 317, 323, 339, 343, 352, 362, 376, 392, 409, 421, 426, 445, 449, 487, 501, 505, 506, 552, 606, 709], "ζ = 1/2*": [38, 44, 59, 68, 78, 84, 88, 103, 109, 114, 121, 138, 140, 146, 146, 153, 158, 161, 172, 174, 180, 180, 192, 201, 215, 229, 229, 256, 275, 280, 287, 298, 309, 315, 317, 319, 341, 344, 352, 361, 377, 400, 410, 422, 427, 449, 454, 498, 502, 503, 509, 561, 606, 709], "ζ = 1": [46, 65, 70, 84, 84, 91, 91, 95, 98, 109, 128, 133, 138, 143, 151, 154, 157, 162, 175, 180, 181, 188, 193, 194, 203, 219, 234, 251, 269, 282, 287, 303, 311, 312, 318, 323, 339, 344, 353, 362, 388, 400, 412, 420, 426, 449, 467, 489, 505, 505, 526, 565, 606, 709]}, "(0, ζ, 0)": {"ζ = 0": [0, 0, 0, 56, 67, 84, 88, 108, 108, 110, 133, 133, 143, 149, 151, 154, 157, 159, 174, 175, 179, 181, 193, 206, 219, 222, 239, 251, 280, 283, 288, 291, 304, 311, 317, 323, 339, 343, 352, 362, 376, 392, 409, 421, 426, 445, 449, 487, 501, 505, 506, 552, 606, 709], "ζ = 1/2*": [46, 68, 81, 81, 84, 98, 99, 103, 107, 113, 123, 135, 141, 156, 159, 159, 161, 162, 165, 183, 190, 191, 212, 215, 224, 239, 240, 251, 269, 270, 275, 303, 310, 318, 320, 336, 345, 346, 347, 365, 377, 390, 396, 412, 440, 450, 455, 476, 503, 505, 541, 541, 607, 711], "ζ = 1": [46, 65, 70, 84, 84, 91, 91, 95, 98, 109, 128, 133, 138, 143, 151, 154, 157, 162, 175, 180, 181, 188, 193, 194, 203, 219, 234, 251, 269, 282, 287, 303, 311, 312, 318, 323, 339, 344, 353, 362, 388, 400, 412, 420, 426, 449, 467, 489, 505, 505, 526, 565, 606, 709]}, "(0, 0, ζ)": {"ζ = 0": [0, 0, 0, 56, 67, 84, 88, 108, 108, 110, 133, 133, 143, 149, 151, 154, 157, 159, 174, 175, 179, 181, 193, 206, 219, 222, 239, 251, 280, 283, 288, 291, 304, 311, 317, 323, 339, 343, 352, 362, 376, 392, 409, 421, 426, 445, 449, 487, 501, 505, 506, 552, 606, 709], "ζ = 1/2*": [38, 44, 59, 68, 78, 84, 88, 103, 109, 114, 121, 138, 140, 146, 146, 153, 158, 161, 172, 174, 180, 180, 192, 201, 215, 229, 229, 256, 275, 280, 287, 298, 309, 315, 317, 319, 341, 344, 352, 361, 377, 400, 410, 422, 427, 449, 454, 498, 502, 503, 509, 561, 606, 709], "ζ = 1": [46, 65, 70, 84, 84, 91, 91, 95, 98, 109, 128, 133, 138, 143, 151, 154, 157, 162, 175, 180, 181, 188, 193, 194, 203, 219, 234, 251, 269, 282, 287, 303, 311, 312, 318, 323, 339, 344, 353, 362, 388, 400, 412, 420, 426, 449, 467, 489, 505, 505, 526, 565, 606, 709]}}, "density_of_states": {"bin_width_cm-1": 40, "percent_of_modes": [0, 5, 13, 11, 11, 9, 6, 9, 8, 6, 4, 5, 5, 4, 0, 1, 1, 1, 1, 1]}, "mean_frequency_cm-1": 275, "mean_frequency_by_element_cm-1": {"Ba": 89, "Sr": 157, "Rh": 255, "O": 363}, "debye_temperature_of_the_mean_frequency_K": 528, "widest_gap_cm-1": 41, "branch_groups": [{"branches": 52, "range_cm-1": [0, 565], "kinetic_energy_percent": {"O": 54, "Sr": 23, "Ba": 12, "Rh": 11}}, {"branches": 2, "range_cm-1": [606, 771], "kinetic_energy_percent": {"O": 93}}], "zero_point_energy_meV_per_atom": 51.1, "vibrational_free_energy_meV_per_atom": {"50 K": 51, "100 K": 49, "200 K": 36, "298 K": 15, "600 K": -90, "1000 K": -286}, "vibrational_entropy_J_per_K_mol_atoms": {"50 K": 2.0, "100 K": 7.0, "200 K": 16.9, "298 K": 24.8, "600 K": 40.6, "1000 K": 53.0}, "isochoric_heat_capacity_J_per_K_mol_atoms": {"50 K": 4.4, "100 K": 10.6, "200 K": 17.9, "298 K": 21.0, "600 K": 23.8, "1000 K": 24.5}, "isochoric_specific_heat_at_298_K_J_per_g_K": 0.382, "mean_on_site_force_constant_N_per_m": {"Ba": 73, "Sr": 141, "Rh": 509, "O": 144}, "rms_displacement_along_one_axis_at_298_K_Å": {"Ba": 0.093, "Sr": 0.072, "Rh": 0.056, "O": 0.092}, "rms_displacement_along_one_axis_at_0_K_Å": {"Ba": 0.039, "Sr": 0.037, "Rh": 0.03, "O": 0.06}, "rms_displacement_by_axis_at_298_K_Å": {"Ba": {"a": 0.102, "b": 0.09, "c": 0.086}, "Sr": {"a": 0.075, "b": 0.073, "c": 0.067}, "Rh": {"a": 0.053, "b": 0.06, "c": 0.055}, "O": {"a": 0.09, "b": 0.103, "c": 0.082}}}, "structure": {"cell": {"a": 3.821, "b": 6, "c": 11.838}, "sites": [["Ba", "2a", 0, 0, 0], ["Sr", "4j", 0.5, 0, 0.2867], ["Rh", "2c", 0.5, 0.5, 0], ["O", "2d", 0.5, 0, 0.5], ["O", "8l", 0, 0.2356, 0.3728]], "relaxed_in": "r²SCAN", "starting_structure": "a calculated one, made by putting other elements into a structure from the Materials Project or the Crystallography Open Database and relaxing it with the learned potential PET-OMat"}, "ground_state": {"method": "r²SCAN", "program": "dft", "energy_above_hull_meV_per_atom": 0, "magnetic_order": "antiferromagnetic"}, "notes_on_the_results": {"notes": ["With so small a gap the electrons are smeared by 0.15 eV, as a metal's are, which can put some of them across it.", "The band gap in r²SCAN is too small for Born charges, so the LO–TO splitting is left out near Γ, and the top of each band of modes may be too low. So may the highest frequency, and any gap between the bands may be too wide or not be real.", "At Γ the optical modes are at 56, 67, 84, 88, 108, 108, 110, 133, 133, 143, 149, 151, 154, 157, 159, 174, 175, 179, 181, 193, 206, 219, 222, 239, 251, 280, 283, 288, 291, 304, 311, 317, 323, 339, 343, 352, 362, 376, 392, 409, 421, 426, 445, 449, 487, 501, 505, 506, 552, 606 and 709 cm⁻¹.", "On the zone's boundary, where a wave doubles the cell, the lowest mode at each point is 44 cm⁻¹ at q = (1/4, 0, 1/4), 46 cm⁻¹ at q = (0, 0, 1), 47 cm⁻¹ at q = (0, 1/2, 1/2), 68 cm⁻¹ at q = (1/4, 0, 3/4) and 81 cm⁻¹ at q = (1/4, 1/2, 1/4). The softest has 29% of its kinetic energy on O, 27% on Sr, 27% on Ba and 17% on Rh, and moves the atoms mostly along b. O moves furthest.", "The forces are those of its calculated antiferromagnetic order at 0 K.", "The dispersion's lines are in the reciprocal axes of the conventional cell, and run from Γ up to the wave that doubles the cell in which modes are counted, so each point also has the modes that are folded onto it. A point with * is interpolated, which is least sure for the lowest branches, and can make a real mode imaginary. The moments make some equivalent directions unlike. Each line is only one of those, and its indices don't say which. Without the LO–TO splitting, its longitudinal modes may be too low at ζ = 0, and any interpolated point is less sure.", "The remaining notes are on the crystal's structure and ground state.", "In its magnetic order, a distortion shifts atoms by up to 0.02 Å, which is averaged out in the structure that is given.", "Without a U, the gap in r²SCAN of a compound with moments on an open d shell can be several times too narrow.", "The ground state leaves out spin–orbit coupling, which is strong on Rh, and can change or remove the moments, and with them the order and any gap."]}, "run_times": {"this_property": ["r²SCAN single point, 150 runs (spin-polarised): from 68 s (36 atoms, 96 k-points) to 4.7 min (72 atoms, 48 k-points) on 16 vCPUs (AMD EPYC), summing to 6.7 h.", "phonopy, phonon spectrum and thermal properties from given force constants (18 atoms): 3 s on 4 vCPUs (AMD EPYC).", "phonopy, phonon density of states from given force constants (18 atoms): 2 s on 4 vCPUs (AMD EPYC).", "phonopy, phonon dispersion from given force constants (18 atoms): 2 s on 4 vCPUs (AMD EPYC).", "Together these used 106 vCPU-hours."]}}